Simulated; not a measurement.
{"material": "amorphous Ta₅₆Ti₃₇Nb₇ oxide", "family": "amorphous high-κ oxides", "design": {"base": "Ta", "second": "Nb", "second_percent": 7, "third": "Ti", "third_percent": 37, "fourth": null, "fourth_percent": 0, "nitrogen": 0}, "nominal_atomic_percent": {"Nb": 2.11, "O": 69.83, "Ta": 16.89, "Ti": 11.16}, "method": "One cell of this glass, which learned potentials quenched from the melt and DFT then relaxed. One cell's values scatter about the glass's. Springs kept the hot anions from pairing. So fast a quench leaves more disorder than a real glass has, and the composition may really crystallise or unmix. VASP then calculated the cells in r²SCAN+rVV10 at one k-point, without spin. A cell counts as relaxed if no force is over 0.15 eV/Å. A learned potential proposes how the ions follow a strain or a field, and directions in which it slides are pinned. That can leave one cell's modulus a fifth too high. The moduli are Voigt's averages, an upper bound. Neighbours are counted within 1.32 times the cation's usual distance to its three nearest anions, and their means are over the cations. The mean bond length averages each kind of bond's median. The formation energy is from the elements' crystals and molecules, whose runs had their own cutoff and k-meshes, with no correction. The electrons' responses are plain r²SCAN's. The spectrum is of independent electrons on a finer mesh, with the empty bands raised by HSE06's shift. Tauc's line is fitted where α is 30,000 to 200,000 per cm, and no gap is given where it ends well below the cells' lowest transitions. The index is at 633 nm, from ε∞ in a finite field, with that spectrum's dispersion.", "check_against_measurements": {"summary": "Against measurements on dense films and bulk glasses of oxides and oxynitrides, this method's mean error, and its root-mean-square error in a change, were: density 1% low and 5% (45 cases); Young's modulus 18% low and 21% (29 cases); index 1% high and 3% (34 cases); dielectric constant κ 3% low and 37% (76 cases); Tauc gap 13% low and 23% (31 cases, and 1 with no value). Over amorphous materials of all sorts, they were 1% high and 2% for 50 bond lengths, and 1% high and 13% for 53 coordination numbers. No formation energy or thermal conductivity was compared.", "properties": {"density": {"bar": "met", "least_change_taken_as_resolved": "12%"}, "Young's modulus": {"bar": "missed, with an error in a change of 21% (23% among films), against a bar of 11% and 64% for predicting no change", "least_change_taken_as_resolved": "26%"}, "refractive index": {"bar": "missed, with an error in a change of 4.1% among films, against a bar of 3.5% and 19% for predicting no change", "least_change_taken_as_resolved": "7%"}, "dielectric constant κ": {"bar": "missed, with an error in a change of 37% (45% among films), against a bar of 15% and 90% for predicting no change", "least_change_taken_as_resolved": "57%"}, "Tauc gap": {"bar": "missed, with an error in a change of 23%, against a bar of 9% and 39% for predicting no change", "least_change_taken_as_resolved": "26%"}, "mean bond length": {"bar": "missed, with an error in a change of 2.7% among films, against a bar of 2% and 22% for predicting no change", "least_change_taken_as_resolved": "4%"}, "mean coordination number": {"bar": "missed, with an error in a change of 13% (15% among films), against a bar of 10% and 69% for predicting no change", "least_change_taken_as_resolved": "17%"}}}, "atoms_in_the_cell": {"Nb": 2, "O": 67, "Ta": 16, "Ti": 11}, "density_g_per_cm3": 6.277, "youngs_modulus_gpa": 107.33, "mean_coordination": 5.724, "mean_bond_length_angstrom": 1.949, "formation_energy_ev_per_atom": -3.1, "static_dielectric_constant": 24.406, "refractive_index": 2.237, "tauc_gap_ev": 4.153, "bulk_modulus_gpa": 88.901, "shear_modulus_gpa": 41.319, "electronic_dielectric_constant": 4.755, "hse06_gap_between_levels_at_gamma_ev": 4.067, "failures": [], "structure_from_the_learned_potential": {"cubic_cell_side_angstrom": 10.756, "positions_angstrom": {"Nb": [[7.824, 9.341, 8.925], [0.862, 8.22, 2.339]], "O": [[9.771, 3.151, 5.395], [1.028, 10.371, 7.053], [3.91, 4.802, 10.007], [1.352, 6.624, 1.393], [8.816, 10.372, 1.158], [7.136, 5.651, 6.81], [8.854, 2.317, 10.247], [9.704, 3.992, 8.078], [7.683, 8.411, 10.54], [0.674, 10.092, 1.765], [10.236, 6.606, 8.861], [9.462, 10.123, 8.754], [8.85, 4.388, 3.127], [2.537, 0.216, 9.169], [2.164, 5.535, 7.508], [4.757, 9.624, 3.917], [3.892, 6.931, 3.626], [7.741, 9.433, 3.498], [6.446, 5.977, 4.092], [3.418, 2.904, 6.806], [1.74, 6.239, 9.912], [5.609, 7.877, 6.031], [5.083, 0.759, 8.197], [1.693, 3.396, 9.195], [4.196, 7.194, 0.837], [5.883, 8.903, 8.529], [1.611, 4.009, 4.338], [5.387, 1.008, 5.475], [10.127, 7.989, 0.841], [0.895, 8.843, 9.294], [2.686, 8.786, 2.184], [3.897, 4.669, 4.778], [7.087, 0.167, 9.889], [5.959, 3.42, 5.581], [7.547, 2.103, 7.399], [6.209, 8.451, 1.69], [7.754, 1.532, 4.347], [0.203, 2.374, 2.53], [4.526, 9.594, 10.492], [9.632, 9.119, 5.569], [10.38, 4.644, 0.062], [6.142, 0.93, 2.033], [1.134, 9.2, 4.287], [9.821, 8.023, 3.256], [8.613, 1.927, 1.929], [10.669, 1.723, 8.162], [5.697, 6.597, 9.489], [10.003, 0.463, 3.755], [9.625, 6.188, 6.041], [3.731, 9.89, 6.752], [1.049, 7.737, 6.535], [3.045, 4.803, 2.018], [6.124, 5.23, 1.018], [3.96, 2.239, 3.61], [7.712, 5.0, 9.282], [0.36, 1.219, 10.572], [1.765, 1.323, 4.979], [6.384, 3.465, 2.912], [7.978, 7.62, 7.958], [7.11, 10.078, 6.31], [3.319, 8.114, 8.463], [1.133, 6.696, 3.919], [9.626, 0.714, 6.147], [8.175, 6.633, 1.823], [6.281, 2.831, 10.738], [5.242, 3.55, 8.421], [4.711, 5.712, 7.142]], "Ta": [[5.189, 9.7, 5.712], [7.19, 5.22, 2.61], [1.678, 7.362, 8.28], [10.581, 7.481, 5.134], [10.451, 3.118, 9.65], [9.414, 2.672, 3.594], [8.289, 8.527, 1.826], [5.796, 1.88, 3.628], [6.058, 4.64, 9.971], [7.329, 1.41, 0.494], [3.114, 4.163, 8.268], [8.344, 10.452, 4.947], [0.595, 10.701, 5.239], [5.696, 2.158, 7.152], [10.357, 0.781, 1.533], [0.69, 10.686, 8.866]], "Ti": [[4.03, 10.017, 8.73], [9.335, 2.361, 6.975], [10.729, 6.438, 10.631], [2.841, 2.89, 4.937], [2.628, 5.463, 3.659], [5.578, 8.165, 10.636], [6.018, 7.047, 7.631], [4.337, 8.291, 2.637], [5.531, 5.171, 5.572], [3.025, 5.863, 0.571], [8.757, 5.846, 7.743]]}}, "structure_relaxed_by_dft": {"cubic_cell_side_angstrom": 10.738, "positions_angstrom": {"Nb": [[7.799, 9.382, 8.846], [0.833, 8.399, 2.247]], "O": [[9.732, 3.148, 5.445], [1.013, 10.306, 7.055], [3.948, 4.82, 9.987], [1.356, 6.822, 1.249], [8.692, 10.397, 1.148], [7.102, 5.597, 6.818], [9.134, 2.036, 10.537], [9.702, 3.93, 8.136], [7.628, 8.428, 10.482], [0.527, 10.15, 1.585], [10.27, 6.595, 8.77], [9.484, 10.062, 8.813], [8.818, 4.346, 3.154], [2.592, 0.195, 9.088], [2.153, 5.518, 7.406], [4.798, 9.61, 3.91], [3.852, 6.966, 3.593], [7.725, 9.431, 3.511], [6.425, 5.944, 4.125], [3.476, 2.894, 6.825], [1.741, 6.167, 9.826], [5.559, 7.763, 6.01], [5.083, 0.688, 8.146], [1.742, 3.443, 9.149], [4.175, 7.214, 0.835], [5.849, 8.85, 8.479], [1.58, 4.013, 4.334], [5.406, 0.952, 5.488], [10.002, 7.986, 0.777], [0.933, 8.787, 9.311], [2.68, 8.907, 2.165], [3.863, 4.7, 4.809], [7.08, 0.178, 9.824], [5.923, 3.383, 5.569], [7.529, 2.077, 7.44], [6.187, 8.458, 1.689], [7.706, 1.539, 4.409], [0.162, 2.383, 2.44], [4.541, 9.584, 10.457], [9.638, 9.112, 5.535], [10.402, 4.651, 0.038], [6.047, 0.894, 2.028], [1.112, 9.222, 4.206], [9.804, 8.063, 3.191], [8.491, 1.899, 2.065], [10.663, 1.686, 8.176], [5.7, 6.585, 9.494], [9.965, 0.511, 3.812], [9.576, 6.197, 6.01], [3.713, 9.805, 6.692], [1.055, 7.723, 6.457], [2.921, 4.861, 2.0], [6.087, 5.206, 1.042], [3.917, 2.227, 3.662], [7.75, 5.046, 9.308], [0.64, 1.277, 10.502], [1.714, 1.37, 5.057], [6.309, 3.438, 2.93], [7.938, 7.576, 7.966], [7.126, 9.983, 6.381], [3.316, 8.052, 8.431], [1.104, 6.679, 3.836], [9.594, 0.685, 6.199], [8.103, 6.628, 1.867], [6.471, 2.839, 10.708], [5.282, 3.503, 8.461], [4.673, 5.625, 7.225]], "Ta": [[5.21, 9.619, 5.712], [7.166, 5.178, 2.637], [1.655, 7.309, 8.205], [10.549, 7.46, 5.061], [10.631, 3.108, 9.635], [9.407, 2.625, 3.645], [8.249, 8.524, 1.799], [5.751, 1.848, 3.657], [6.086, 4.625, 9.977], [7.3, 1.311, 0.576], [3.224, 4.243, 8.21], [8.316, 10.445, 4.963], [0.572, 10.681, 5.252], [5.674, 2.123, 7.148], [10.229, 0.964, 1.316], [0.742, 10.635, 8.877]], "Ti": [[4.029, 9.925, 8.681], [9.314, 2.339, 7.018], [10.705, 6.464, 10.585], [2.804, 2.907, 4.964], [2.588, 5.496, 3.667], [5.591, 8.159, 10.602], [5.991, 7.015, 7.646], [4.31, 8.323, 2.606], [5.511, 5.146, 5.583], [2.997, 5.904, 0.541], [8.741, 5.853, 7.735]]}}, "run_times": ["melt and quench on the learned potential PET-MAD-S 1.6 (with VASP's single points, to correct its pressure), 6 runs (96 to 103 atoms): 3,369 to 5,015 s each on 4 vCPUs (Intel Xeon).", "r²SCAN+rVV10 relaxation in VASP, 6 runs (96 to 103 atoms): 399 to 3,078 s each on 16 vCPUs (AMD EPYC, Intel Xeon).", "r²SCAN response to a field in VASP, 4 runs (96 to 103 atoms): 2,016 to 3,392 s each on 16 vCPUs (AMD EPYC).", "r²SCAN+rVV10 force constants in VASP, 4 runs (96 to 103 atoms): 586 to 1,023 s each on 16 vCPUs (AMD EPYC, Intel Xeon).", "r²SCAN+rVV10 elastic constants in VASP, 6 runs (96 to 103 atoms): 997 to 1,736 s each on 16 vCPUs (AMD EPYC).", "HSE06 levels in VASP, 4 runs (96 to 103 atoms): 179 to 369 s each on 16 vCPUs (AMD EPYC, Intel Xeon).", "r²SCAN optical spectrum in VASP, 4 runs (96 to 103 atoms): 664 to 1,033 s each on 16 vCPUs (AMD EPYC, Intel Xeon).", "r²SCAN response to a field in VASP (again, by damped steps, as the Born charges had missed their sum rule) (103 atoms): 5,090 s on 16 vCPUs (AMD EPYC)."]}